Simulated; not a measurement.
{"formula": "RaLu2F8", "space_group": "C2/m", "property": "relaxed structure and formation energy", "method": {"name": "r²SCAN", "program": "dft", "known_error": "On oxides and halides in our tests, it missed measured formation enthalpies by 0.07 eV per atom and volumes by 1% on average."}, "notes": ["A learned potential took the relaxation's first steps, and DFT finished it. No distortion of lower symmetry was looked for, except any that an order of spins or orbitals brings, so the crystal may be unstable against one.", "The values with spin–orbit coupling rest on a further run, with no atom moved. All the others leave it out.", "The hull is built from a list of measured and predicted phases of these elements, in the same method. Most of those were relaxed by a learned potential and then loosely by DFT, which in a few left the potential's cell as it was.", "A label such as F1 counts that element's sites, in the structure's order.", "The formation energy is relative to bcc Ra, hcp Lu (ferromagnetic in r²SCAN, unlike the real metal; the moments lower that metal by about 25 meV per Lu atom) and F₂ molecules.", "Our list of phases has no other structure of this formula, so none was compared.", "Nearly all the compounds of Ra from which the hull is built are copies of like elements' compounds, so a missing competing phase is likelier than usual.", "r²SCAN puts Lu's filled 4f levels above fluorine's 2p band, so a fluoride's gap can be too narrow in r²SCAN. In our tests two Lu fluorides' gaps lay 1.2 to 1.3 eV under those with Y in place of Lu, against 0.2 to 0.3 in HSE06.", "Radium has no stable isotope, so this crystal is radioactive.", "The gap of a halide in r²SCAN is typically 25 to 35% too narrow, by our tests.", "With spin–orbit coupling a gap in r²SCAN is usually too narrow, so it needn't be nearer the real one than the gap without."], "values": {"formation_energy_eV_per_atom": -4.351, "energy_above_hull_meV_per_atom": 0, "cohesive_energy_eV_per_atom": 5.91, "band_gap_eV": 7.41, "gap_is_direct": false, "least_direct_gap_eV": 7.6, "density_g_per_cm3": 7.9, "volume_Å3_per_atom": 13.92, "magnetic_order": "none", "formation_energy_with_spin_orbit_eV_per_atom": -4.345, "band_gap_with_spin_orbit_eV": 6.98, "least_direct_gap_with_spin_orbit_eV": 7.04, "dimensions_of_bonding": 3, "is_polar": false, "nearest_neighbours_Å": {"Lu–F": 2.22, "Ra–F": 2.8}, "neighbours": {"Ra": "12 F at 2.80 to 2.94 Å [RaF₁₂ cuboctahedron]", "Lu": "8 F (4 at 2.22, 2 at 2.23 and 2 at 2.30 Å)", "F1": "2 Lu at 2.22 Å (148° apart) and 1 Ra at 2.81 Å", "F2": "2 Lu at 2.22 Å (112° apart) and 1 Ra at 2.80 Å", "F3": "2 Lu at 2.23 and 2.30 Å (114° apart) and 2 Ra at 2.87 and 2.94 Å"}, "shortest_distances_of_other_pairs_Å": {"Lu–Lu": 3.67}, "lowest_mixture_of_other_formulas": [{"formula": "Ra3Lu2F12", "space_group": "P4/mbm", "share_of_atoms": 0.515, "formation_energy_eV_per_atom": -4.27, "structure_is_by_analogy": true}, {"formula": "LuF3", "space_group": "Pnma", "share_of_atoms": 0.485, "formation_energy_eV_per_atom": -4.392, "structure_is_by_analogy": true}], "energy_above_that_mixture_meV_per_atom": -22}, "structure": {"cell": {"a": 6.912, "b": 10.515, "c": 4.259, "beta": 98.4}, "sites": [["Ra", "2a", 0, 0, 0], ["Lu", "4h", 0, 0.3253, 0.5], ["F", "4g", 0, 0.2673, 0], ["F", "4i", 0.4003, 0, 0.2328], ["F", "8j", 0.1873, 0.1432, 0.5564]], "relaxed_in": "r²SCAN", "before_relaxation": {"source": "a guess, made by putting other elements into another crystal's structure, with its cell estimated from like compounds, by learned potentials and a fit to DFT's volumes", "space_group": "C2/m", "cell": {"a": 6.943, "b": 10.538, "c": 4.267, "beta": 99.15}, "sites": [["Ra", "2a", 0, 0, 0], ["Lu", "4h", 0, 0.3258, 0.5], ["F", "4g", 0, 0.2696, 0], ["F", "4i", 0.3987, 0, 0.235], ["F", "8j", 0.1886, 0.1439, 0.5594]]}}, "notes_on_the_results": {"notes": ["Through its 12 F, Ra shares faces with 2 Ra and 4 Lu, edges with 4 Lu, and corners with 4 Lu. Through its 8 F, Lu shares faces with 2 Ra, edges with 2 Ra and 3 Lu, and corners with 2 Ra and 2 Lu.", "The relaxed crystal is itself among the listed phases, one built by analogy with a form of BaTm₂F₈.", "No moments survive from a start with parallel spins.", "The band gap is indirect, from the zone-boundary point k = (0, 1, 0) to Γ. The least direct gap lies at Γ. Here k is in the reciprocal axes of the conventional cell."]}, "run_times": {"relaxation_and_ground_state": ["The learned potential PET-MAD, first guess at the structure, which DFT may not use (11 atoms): 11 s on 4 vCPUs (AMD EPYC).", "r²SCAN single point, 3 runs (11 atoms): from 10 s (45 k-points) to 57 s (72 k-points, spin-polarised) on 4 vCPUs (Intel Xeon), summing to 1.8 min.", "r²SCAN relaxation (11 atoms, 72 k-points, 7 steps): 83 s on 4 vCPUs (Intel Xeon).", "r²SCAN single point with band energies (11 atoms, 72 k-points, bands at 129 k-points): 10 s on 16 vCPUs (AMD EPYC).", "r²SCAN single point with band energies (11 atoms, 72 k-points, bands at 10 k-points): 14 s on 4 vCPUs (Intel Xeon).", "r²SCAN+SOC single point with band energies, 2 runs (11 atoms, 45 k-points): 13 s (bands at 12 k-points) and 2.8 min (with a search for the band edges over many further k-points) on 16 vCPUs.", "Together these used 65 vCPU-minutes."]}}